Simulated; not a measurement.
{"formula": "W2Co3Rh3", "space_group": "Pm", "property": "electric field gradients and quadrupole couplings", "method": {"name": "r²SCAN", "program": "dft", "known_error": "In our tests on 74 crystals, none a known magnet or with a U, 83 quadrupole couplings lay typically 10% from the measured ones, but small ones can be far off, and in four salts with nearly degenerate d orbitals Fe's Mössbauer splittings were mostly 1.6 to 3 times too large."}, "notes": ["The gradients are for atoms at rest. Vzz is the tensor's principal value of largest size. A coupling is the size of eQVzz/h, for the isotope's tabulated quadrupole moment Q (Stone, IAEA, INDC(NDS)-0833, 2021). A site's number counts its element's sites in the structure's order.", "Spin–orbit coupling is left out, which can move the gradients at and beside W. In our tests it moved some heavy elements' by next to nothing, and Bi's in Bi₂Se₃ by over half.", "We haven't compared a gradient at W1 and W2 with measurement, so the known error doesn't cover it.", "The gradients are those of the magnetic state, whose order, uneven filling of the orbitals or slight distortion can give a site a gradient or an asymmetry that the structure's symmetry forbids. Where it makes a site's atoms differ, the largest is given. An NQR line leaves out the hyperfine field of that order, which would split it.", "The remaining notes are on the crystal's structure and ground state.", "r²SCAN puts the magnetic metals Cr, Fe and Co too low in energy beside many of their compounds, so one that has been made can seem unstable, most of all where that element is among its competing phases.", "r²SCAN can give a metal moments that are too large, or that the real one lacks, and can choose the wrong order."], "caution": "Some of these results are doubtful; see the notes after them.", "values": {"sites": {"W1": {"Vzz_1e21_V_per_m2": -10.3, "asymmetry": 0.46}, "W2": {"Vzz_1e21_V_per_m2": -6.15, "asymmetry": 0.16}, "Co1": {"Vzz_1e21_V_per_m2": -2.44, "asymmetry": 0.98, "isotope": "59Co", "quadrupole_coupling_size_MHz": 24.8, "highest_NQR_line_MHz": 4.76}, "Co2": {"Vzz_1e21_V_per_m2": -2.43, "asymmetry": 0.82, "Vzz_axis": "along b", "isotope": "59Co", "quadrupole_coupling_size_MHz": 24.7, "highest_NQR_line_MHz": 4.91}, "Co3": {"Vzz_1e21_V_per_m2": -2.0, "asymmetry": 0.6, "Vzz_axis": "along b", "isotope": "59Co", "quadrupole_coupling_size_MHz": 20.3, "highest_NQR_line_MHz": 4.2}, "Rh1": {"Vzz_1e21_V_per_m2": 3.57, "asymmetry": 0.79}, "Rh2": {"Vzz_1e21_V_per_m2": 4.14, "asymmetry": 0.53}, "Rh3": {"Vzz_1e21_V_per_m2": 1.93, "asymmetry": 0.65}}}, "structure": {"cell": {"a": 5.295, "b": 4.259, "c": 5.289, "beta": 119.48}, "sites": [["W", "1a", 0, 0, 0], ["W", "1b", 0.3368, 0.5, 0.6785], ["Co", "1a", 0.0114, 0, 0.5229], ["Co", "1a", 0.5028, 0, 0.0097], ["Co", "1b", 0.8477, 0.5, 0.6723], ["Rh", "1a", 0.5146, 0, 0.5151], ["Rh", "1b", 0.3395, 0.5, 0.1656], ["Rh", "1b", 0.8374, 0.5, 0.1779]], "relaxed_in": "r²SCAN", "starting_structure": "a calculated one from the Open Quantum Materials Database"}, "ground_state": {"method": "r²SCAN", "program": "dft", "energy_above_hull_meV_per_atom": 63, "magnetic_order": "antiferromagnetic"}, "notes_on_the_results": {"notes": ["By Löwdin's projections, Co1's d orbitals hold 7.77 electrons, and dxy + dx²−y² − (dxz + dyz)/2 − dz² is −0.03, with z along the axis of Vzz; Co2's d orbitals hold 7.74 electrons, and dxy + dx²−y² − (dxz + dyz)/2 − dz² is −0.01, with z along the axis of Vzz; Co3's d orbitals hold 7.77 electrons, and dxy + dx²−y² − (dxz + dyz)/2 − dz² is −0.03, with z along the axis of Vzz. These counts move charge from anions to cations, so they compare only between sites with like neighbours, and to about 0.03 electron. A positive imbalance makes Vzz more positive, but uneven p orbitals, which aren't counted, often outweigh it.", "At W1, W2, Rh1, Rh2 and Rh3, a coarser mesh of k-points may change the gradient by up to a quarter, or by 0.04 × 10²¹ V/m² where it is small.", "Where the asymmetry is near 1, Vzz's sign and axis say little."]}, "run_times": {"this_property": ["r²SCAN single point with electric field gradients, 2 runs (16 atoms, spin-polarised): 1.9 min (420 k-points) and 3.5 min (880 k-points) on 16 vCPUs (AMD EPYC).", "r²SCAN single point (16 atoms, 420 k-points, spin-polarised): 2.7 min on 16 vCPUs (AMD EPYC).", "Together these used 2.1 vCPU-hours."]}}